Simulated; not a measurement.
{"formula": "NaAsF6", "space_group": "R-3", "property": "orbital make-up of the electronic states", "method": {"name": "r²SCAN, with Löwdin's projections of the states", "program": "our DFT code", "known_error": "In our tests on 61 crystals, our DFT code and VASP agreed within 0.05 eV on a centre and 1 point on a share nine times in ten, but another choice of orbitals often changes a share by 10 to 60% of itself, and typically moves a centre by 0.1 eV, or by 0.3 for an early metal's d and 0.7 for a metal's p."}, "notes": ["Our DFT code projects the states on free atoms' orbitals, made orthogonal by Löwdin's method, and our own script averages over energy, so counts and shares are approximate.", "A shell's centre is the mean energy of the middle 80% of its filled states, over all its element's atoms, and its marks are the means around their 10% and 90% points. Its count includes its share of the bonds, so a formally empty shell has one too.", "What a shell has below the lowest energy that is counted, as in the 2s bands of N, O and F, is left out, so its count can be short.", "Energies are from the valence-band top, and states are counted down to −12 eV, or −17 for As 4s. A shell may have gaps between its marks, so its centre is a mean and needn't be a level. Weight in a distant band can pull a mark far out, and the centre too.", "The shares of the highest filled and the lowest empty state are means over any states that are degenerate with them. Those within 0.3 eV can differ, since a flatter band nearby can outweigh that state.", "The rest of the states lies in shells that aren't named, such as most elements' outer s, or in no orbital, as between the atoms. Most metals' empty p shells aren't projected on, so their neighbours' counts and shares take in part of that weight.", "The remaining notes are on the crystal's structure and ground state.", "The gap of a halide in r²SCAN is typically 25 to 35% too narrow, by our tests."], "structure": {"cell": {"a": 5.154, "c": 14.157}, "sites": [["Na", "3a", 0, 0, 0], ["As", "3b", 0, 0, 0.5], ["F", "18f", 0.0112, 0.2806, 0.571]], "relaxed_in": "r²SCAN", "starting_structure": "a calculated one from the Materials Project"}, "values": {"filled_shells": {"As 4s": {"electrons_per_atom": 0.6, "centre_eV": -8.18, "lower_mark_eV": -8.3, "upper_mark_eV": -8.1}, "As 4p": {"electrons_per_atom": 0.9, "centre_eV": -4.41, "lower_mark_eV": -4.5, "upper_mark_eV": -3.9}, "F 2p": {"electrons_per_atom": 5.6, "centre_eV": -1.53, "lower_mark_eV": -4.5, "upper_mark_eV": -0.1}}, "shares_within_0.3_eV_of_the_valence_band_top_percent": {"F 2p": 100}, "shares_within_0.3_eV_of_the_conduction_band_bottom_percent": {"As 4s": 36, "F 2p": 31, "the rest": 33}, "shares_of_the_highest_filled_state_percent": {"F 2p": 100}, "shares_of_the_lowest_empty_state_percent": {"As 4s": 33, "F 2p": 28, "the rest": 39}}, "ground_state": {"method": "r²SCAN", "program": "our DFT code", "energy_above_hull_meV_per_atom": 0, "magnetic_order": "none"}, "run_times": {"this_property": ["Our DFT code, r²SCAN single point with density of states (8 atoms, 6×6×6 k-mesh, 13×13×13 k-mesh for the density of states): 10 s on 16 vCPUs (AMD EPYC)."]}}